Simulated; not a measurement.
{"formula": "Ca2Pd2Ga3", "space_group": "C2/m", "property": "relaxed structure and formation energy", "method": {"name": "r²SCAN", "program": "dft", "known_error": "On alloys and other crystals with few anions or none in our tests, it missed measured formation enthalpies by 0.05 eV per atom and volumes by 1.5% on average. Its competing phases and elements may have used any of our builds. Put on one zero, their energies agreed within 0.13 meV per atom in nine of ten, but about one magnetic run in fifty ended in another state."}, "notes": ["A learned potential took the relaxation's first steps, and DFT finished it. No distortion of lower symmetry was looked for, except any that an order of spins or orbitals brings, so the crystal may be unstable against one.", "The hull is built from a list of measured and predicted phases of these elements, in the same method. Most of those were relaxed by a learned potential and then loosely by DFT, which in a few left the potential's cell as it was.", "In our tests the cohesive energies of 22 transition metals missed by 0.4 eV per atom on average, and a compound carries its elements' errors in proportion.", "The states at the Fermi level are averaged over about 0.1 eV.", "A label such as Ga1 counts that element's sites, in the structure's order.", "The formation energy is relative to fcc Ca, fcc Pd (ferromagnetic in r²SCAN, unlike the real metal; the moments lower that metal by about 10 meV per Pd atom) and α-Ga.", "Our list of phases has no other structure of this formula, so none was compared."], "structure": {"cell": {"a": 10.429, "b": 4.148, "c": 7.268, "beta": 117.06}, "sites": [["Ca", "4i", 0.3589, 0, 0.2347], ["Pd", "4i", 0.3729, 0, 0.7973], ["Ga", "2a", 0, 0, 0], ["Ga", "4i", 0.1456, 0, 0.4443]], "relaxed_in": "r²SCAN", "before_relaxation": {"source": "a calculated one from the Alexandria database", "space_group": "C2/m", "cell": {"a": 10.442, "b": 4.195, "c": 7.273, "beta": 116.18}, "sites": [["Ca", "4i", 0.3579, 0, 0.2327], ["Pd", "4i", 0.371, 0, 0.7959], ["Ga", "2a", 0, 0, 0], ["Ga", "4i", 0.1413, 0, 0.4439]]}}, "values": {"formation_energy_eV_per_atom": -0.719, "energy_above_hull_meV_per_atom": 21, "cohesive_energy_eV_per_atom": 3.7, "band_gap_eV": 0.0, "states_at_fermi_level_per_eV_per_atom": 0.35, "unenhanced_sommerfeld_coefficient_mJ_per_K2_per_mol_of_atoms": 0.83, "density_g_per_cm3": 5.96, "volume_Å3_per_atom": 20.0, "magnetic_order": "none", "dimensions_of_bonding": 3, "is_polar": false, "nearest_neighbours_Å": {"Pd–Ga": 2.54, "Ca–Pd": 2.91}, "neighbours": {"Ca": "4 Pd (1 at 2.91, 2 at 3.11 and 1 at 3.25 Å), 8 Ga at 3.14 to 3.41 Å and 3 Ca (1 at 3.63 and 2 at 3.75 Å)", "Pd": "5 Ga (2 at 2.54, 1 at 2.58 and 2 at 2.67 Å), 4 Ca (1 at 2.91, 2 at 3.11 and 1 at 3.25 Å) and 1 Pd at 2.93 Å", "Ga1": "4 Pd at 2.54 Å, 2 Ga at 2.88 Å and 6 Ca (2 at 3.33 and 4 at 3.41 Å) [distorted icosahedron]", "Ga2": "3 Pd (1 at 2.58 and 2 at 2.67 Å), 3 Ga (2 at 2.85 and 1 at 2.88 Å) and 5 Ca (2 at 3.14, 1 at 3.22 and 2 at 3.38 Å)"}, "lowest_mixture_of_other_formulas": [{"formula": "Ca2PdGa3", "space_group": "Cm", "share_of_atoms": 0.571, "formation_energy_eV_per_atom": -0.694, "structure_is_from": "Alexandria"}, {"formula": "CaPd3Ga2", "space_group": "Imma", "share_of_atoms": 0.286, "formation_energy_eV_per_atom": -0.818, "structure_is_from": "our own calculations"}, {"formula": "CaPdGa", "space_group": "Pnma", "share_of_atoms": 0.143, "formation_energy_eV_per_atom": -0.773, "structure_is_by_analogy": true}], "energy_above_that_mixture_meV_per_atom": 21}, "notes_on_the_results": {"notes": ["The relaxed crystal is itself among the listed phases, one from Alexandria.", "No lower state came from starting with parallel or opposed spins."]}, "run_times": {"relaxation_and_ground_state": ["The learned potential PET-MAD, first guess at the structure, which DFT may not use (7 atoms): 14 s on 4 vCPUs (AMD EPYC).", "r²SCAN single point, 6 runs (7 atoms): from 8 s (72 k-points, spin-polarised) to 21 s (240 k-points, spin-polarised, light settings) on 4 vCPUs (AMD EPYC), summing to 81 s.", "r²SCAN single point, 5 runs: from 9 s to 13 s (both of those: 14 atoms, 120 k-points, spin-polarised, light settings) on 16 vCPUs (AMD EPYC), summing to 54 s.", "r²SCAN relaxation, 2 runs (7 atoms): 12 s (288 k-points, 6 steps) and 15 s (672 k-points, 4 steps) on 16 vCPUs (AMD EPYC).", "r²SCAN single point with band energies (7 atoms, 360 k-points, bands at 424 k-points): 14 s on 16 vCPUs (AMD EPYC).", "Together these used 32 vCPU-minutes."]}}